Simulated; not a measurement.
{"property": "capture of carriers at a defect's level", "host": "Hf₀.₅Zr₀.₅O₂ in hafnia's polar orthorhombic form, with Hf and Zr in alternate (001) planes", "formula": "HfZrO4", "space_group": "Pc", "defect": "C on a site of O next to an interstitial H", "symbol": "C_O–H_i", "level": "(+3/+2)", "lies_on": "site 1 of O's 4 kinds (1 Hf and 2 Zr at a mean 2.11 Å in the crystal)", "series": ["Capture at the levels of C_O–H_i in Hf₀.₅Zr₀.₅O₂ in hafnia's polar orthorhombic form, with Hf and Zr in alternate (001) planes", "Capture at the (+3/+2) level of C_O in Hf₀.₅Zr₀.₅O₂ in hafnia's polar orthorhombic form, with Hf and Zr in alternate (001) planes, alone and with a neighbouring defect", "Capture at the (+3/+2) level of H_i in Hf₀.₅Zr₀.₅O₂ in hafnia's polar orthorhombic form, with Hf and Zr in alternate (001) planes, alone and with a neighbouring defect"], "method": "Every value is calculated by DFT, and not measured, in our plane-wave PAW DFT code. Each is under its method's name: the screened hybrid HSE06; DD-r²SCAN, which is r²SCAN with a share of 1/ε∞ = 0.205 of unscreened exact exchange; the middle-range hybrid HISS; or plain r²SCAN, whose gap is too narrow. The cell has 144 sites, on r²SCAN's lattice, with one mean-value k-point and smooth cutoffs centred on 510 eV (HSE06 and HISS) and 540 eV (DD-r²SCAN and r²SCAN). Each charge's start came from a search of many sites, shapes and spins in r²SCAN and HSE06, on an earlier build. HSE06 relaxed those starts. To find two states that a downhill path joins, one charge's structure is then given the other charge and relaxed. Each method relaxed both states at those spins, and followed each along the line through the minima, with closed shells kept unpolarised. Lower electronic states were searched for at both minima's structures, and not at the other points. The points take a looser SCF tolerance than the default, which moved a test's energy by under 0.2 meV. Where the carrier leaves its orbital on the defect, the difference of the two curves is extended as a straight line. Levels have Kumagai and Oba's correction (Phys. Rev. B 89, 195205), and count from that method's own band edges. The ions beyond the cell are added, as a second vibration that a point charge displaces, to the relaxation energies, Huang–Rhys factors, light, barriers and cross-sections. Cross-sections follow Alkauskas, Yan and Van de Walle (Phys. Rev. B 90, 075202), on each method's anharmonic curves. All take HSE06's electron–phonon coupling with the bands within 26 meV of the edge, uncorrected for the cell's charge, and a point charge's Sommerfeld factor at HSE06's harmonic mean mass. That analysis is by our own code. There is no spin–orbit coupling, dispersion term, vibrational entropy or narrowing of the gap by vibrations.", "lab_check": {"result": "This kind missed most of the marks that were set before it was compared with measurements. Only its levels passed. The figures are HSE06's, mostly for Si, Ge and GaN, and no gate oxide or silicon nitride was checked.", "levels": "Passed in HSE06 and DD-r²SCAN, and missed in the other two. 55 of 57 were found, and missed by 0.13 eV on average (10% of the gap), and by up to 0.67. DD-r²SCAN's missed by 0.13, HISS's by 0.18 and r²SCAN's by 0.28. Differences within a host missed by 0.14 eV, which is 90% of their mean size, though those over 0.2 eV had the right sign in 93% of pairs. The only three in oxides (Ga₂O₃ and ZnO) were all about 0.4 eV too shallow (34 to 71% of their depth). HSE06's gaps of GaN and AlN are 8% too narrow, and the other hybrids' 5 to 16% too wide. Oxides' gaps may be further off.", "relaxation_energies": "Missed. 20 were too large by 0.17 eV on average (53% of the measured mean), as an offset and not a factor, and the other hybrids' were larger still. In GaN about 0.07 eV of that comes from how the measured ones are defined. Changes within a host were good to 28%, and those over 0.1 eV had the right sign in 96% of pairs. Ten phonon energies were 37% too low, largely as they leave out the ions beyond the cell.", "light": "Missed. All 16 energies were too low, by 0.45 eV on average (17%; DD-r²SCAN's missed by 12% and HISS's by 11%) and by up to 1.3 in ZnO, though changes over 0.2 eV within a host all had the right sign. Ten widths in GaN were within 11% on average, but their order was unreliable.", "cross_sections": "Missed badly. 30 of 44 got a value. The 16 that release under three times their relaxation energy were off by a median factor of 10, and by up to 10⁵. The other 14 were off by a median factor of about 6,000, and by up to 10¹⁰ or more, nearly all too low, as were all 7 at attractive centres.", "barriers": "Missed. The cross-sections' own had a value for only 11, which missed by 0.02 eV on average, or as much as their size. Of the 16 classical barriers on the curves, 8 were under 0.1 eV, and the rest were 0.12 to 2.3 eV. So a high barrier or a small cross-section here doesn't show that the real capture is slow."}, "known_error": "A random sample, of 69 levels of 25 defects, was repeated in HSE06 in a cell about twice as large, at one k-point. In gaps over 2 eV the levels moved by 0.3% of the gap on average, the relaxation energies by 1.5% of their mean and the barriers by 5% of theirs. In narrower gaps those were 1.3%, 7% and 27%, the last mostly in a few cases. Cross-sections typically moved under twofold, but at worst by over 10⁵ (in Ge). By the later, fuller set of those repeats, about one in nine distances between the minima, and one in seven Huang–Rhys factors, moved by 10% or more. Searching 26 crossings in all coordinates changed their barriers by about 20% of their mean, and lowered 5 by over 0.1 eV. In a small cell, VASP's HSE06 repeated 172 sums of the two relaxation energies to 0.3% of their mean in the wider gaps, and to 0.5% in the narrower. In one more it ended in another electronic state, and was 55% higher. A barrier that rests on an extended curve is rough. Searching 61 defects again, with three times the random moves, found a lower state at 7 of their 183 stable charges (4%).", "definitions": "Q is the mass-weighted distance along the straight line from the higher charge's minimum (x = 0) to the lower's (x = 1). A charge's relaxation energy is its energy at the other's structure above its own minimum. Its phonon energy is from the cell's curvature along Q about that minimum, and its Huang–Rhys factor counts the phonons in its relaxation. A barrier on the curves is the least classical energy at which the two states meet, with the carrier at its band's edge. Tunnelling or a crossing off the line can make a real activation energy far lower, and a repulsive centre's field adds to it. Marcus's is (released − λ)²/4λ, for the mean relaxation energy λ, where the two are within twofold. A capture is inverted if it releases more than the final charge's relaxation energy. Light's energies are vertical ones, between the level and that band's edge. They're given where they lie in the gap and both charges keep the carrier on the defect, and don't show that it glows. A width is at half height, for a Gaussian. It takes one vibration along the line for all those in the cell, and so is narrower than they would give wherever soft and stiff ones both take part. A cross-section is for direct capture by many phonons alone, into one final structure, and is the coefficient over √(3kT/m), with the density-of-states mass. It leaves out capture through excited or hydrogen-like states, other vibrations, Auger capture and light, so a real one can be far larger. The carrier is taken to be in its band, though many oxides trap holes by themselves. A host's atom between the sites, with an empty site beside it, has sometimes just swung aside by about 1 Å, with its bonds whole. A small v is a vacancy.", "notes_with_values_in_HSE06_unless_they_name_another_method": ["In this host HSE06 traps a hole with no defect, about 0.35 eV from its band's edge. So a defect binds one only by as much as its level is deeper than that.", "Some of these results are doubtful; see the notes after them."], "band_gap_eV": {"HSE06": 5.62, "DD-r²SCAN": 6.33, "HISS": 6.49, "r²SCAN": 4.47}, "level_above_valence_band_eV": {"HSE06": 3.11, "DD-r²SCAN": 3.34, "HISS": 3.69, "r²SCAN": 2.15}, "distance_between_the_minima_u½Å": {"HSE06": 4.1, "DD-r²SCAN": 4.11, "HISS": 4.12, "r²SCAN": 4.03}, "longest_move_of_an_atom_Å": {"HSE06": 0.44, "DD-r²SCAN": 0.45, "HISS": 0.45, "r²SCAN": 0.44}, "part_of_each_relaxation_energy_from_ions_beyond_the_cell_eV": 0.29, "states": [{"charge": 3, "net_spin_μB": 0, "structure_in_HSE06": "One C lies between the sites, with 1 H at 1.09 Å, 2 O at 1.43 to 1.44 Å, 1 Hf at 2.22 Å and 2 Zr at 2.55 to 2.65 Å. One H lies between the sites, with 1 C at 1.09 Å, 4 O at 2.02 to 2.26 Å and 1 Zr at 2.42 Å. A 3-fold site of O is empty, 1.33 Å from the C and 1.36 Å from the H. Those two atoms are 1.09 Å apart.", "relaxation_energy_eV": {"HSE06": 2.64, "DD-r²SCAN": 2.7, "HISS": 2.94, "r²SCAN": 2.29}, "phonon_energy_meV": {"HSE06": 69, "DD-r²SCAN": 69, "HISS": 73, "r²SCAN": 64}, "Huang_Rhys_factor": {"HSE06": 38.0, "DD-r²SCAN": 39.0, "HISS": 40.0, "r²SCAN": 35.0}}, {"charge": 2, "net_spin_μB": 1, "structure_in_HSE06": "One C lies between the sites, with 1 H at 1.09 Å, 1 O at 1.39 Å, 2 Zr at 2.25 to 2.88 Å and 1 Hf at 2.27 Å. One H lies between the sites, with 1 C at 1.09 Å and 4 O at 2.01 to 2.30 Å. A 3-fold site of O is empty, 1.04 Å from the C and 1.40 Å from the H. Those two atoms are 1.09 Å apart.", "relaxation_is_a_rough_one_from_an_extended_curve_in": "r²SCAN", "relaxation_energy_eV": {"HSE06": 2.29, "DD-r²SCAN": 2.47, "HISS": 2.46, "r²SCAN": 2.65}, "phonon_energy_meV": {"HSE06": 43, "DD-r²SCAN": 43, "HISS": 45, "r²SCAN": 42}, "Huang_Rhys_factor": {"HSE06": 50.0, "DD-r²SCAN": 54.0, "HISS": 52.0, "r²SCAN": 60.0}}], "electron_capture": {"reaction": "C_O–H_i(+3) + e⁻ → C_O–H_i(+2)", "centre": "attractive", "energy_released_eV": {"HSE06": 2.5, "DD-r²SCAN": 2.99, "HISS": 2.81, "r²SCAN": 2.32}, "barrier_rests_on_an_extended_curve_in": "HSE06, DD-r²SCAN, HISS and r²SCAN", "barrier_on_the_curves_eV": {"HSE06": 0.01, "DD-r²SCAN": 0.0, "HISS": 0.0, "r²SCAN": 0.02}, "Marcus's_barrier_eV": {"HSE06": 0.0, "DD-r²SCAN": 0.02, "HISS": 0.0, "r²SCAN": 0.0}, "emitted_light_eV": {"HSE06": 0.22, "DD-r²SCAN": 0.52, "HISS": 0.35}, "absorbed_light_that_frees_the_carrier_eV": {"HSE06": 5.15, "DD-r²SCAN": 5.69, "HISS": 5.75}, "doubts_on_the_cross_section": "A value over 2.4e-14 cm² passes what s-wave scattering allows at 300 K, so it only shows that the capture is very fast.", "direct_multiphonon_cross_section_at_300_K_cm²": {"HSE06": 9.2e-13, "DD-r²SCAN": 1e-12, "HISS": 1.1e-12, "r²SCAN": 5.8e-13}, "its_range_among_the_hybrids_in_decades": 0.1, "in_HSE06": {"coupling_eV_per_u½Å": 0.031, "coupling_taken_at": "C_O–H_i(+2)", "Sommerfeld_factor_at_300_K": 28.0, "coefficient_at_300_K_cm³_per_s": 8e-06, "cross_section_cm²": {"150 K": 1.9e-12, "450 K": 5.7e-13}, "its_activation_energy_near_300_K_eV": -0.03}}, "hole_capture": {"reaction": "C_O–H_i(+2) + h⁺ → C_O–H_i(+3)", "centre": "repulsive", "energy_released_eV": {"HSE06": 3.11, "DD-r²SCAN": 3.34, "HISS": 3.69, "r²SCAN": 2.15}, "barrier_on_the_curves_eV": {"HSE06": 0.07, "r²SCAN": 0.01}, "Marcus's_barrier_eV": {"HSE06": 0.04, "DD-r²SCAN": 0.06, "HISS": 0.09, "r²SCAN": 0.01}, "emitted_light_eV": {"HSE06": 0.47, "DD-r²SCAN": 0.64, "HISS": 0.75}, "its_width_at_0_K_eV": {"HISS": 0.56}, "absorbed_light_that_frees_the_carrier_eV": {"HSE06": 5.4, "DD-r²SCAN": 5.81, "HISS": 6.14}, "doubts_on_the_cross_section": "In HSE06, DD-r²SCAN and HISS the curves cross close to the minimum at which the coupling was taken, where a coupling that is linear in the move vanishes, so the cross-section may be off tenfold or more, mostly by being too small. With the coupling at C_O–H_i(+3) instead, HSE06 gives 9.2e-22 cm², though that coupling may be another orbital's.", "direct_multiphonon_cross_section_at_300_K_cm²": {"HSE06": 1.8e-19, "DD-r²SCAN": 6.9e-20, "HISS": 3.6e-20}, "its_range_among_the_hybrids_in_decades": 0.7, "in_HSE06": {"coupling_eV_per_u½Å": 0.065, "coupling_taken_at": "C_O–H_i(+2)", "Sommerfeld_factor_at_300_K": 0.00048, "coefficient_at_300_K_cm³_per_s": 1.3e-12, "cross_section_cm²": {"150 K": 1.1e-20, "450 K": 7.7e-19}, "its_activation_energy_near_300_K_eV": 0.1}}, "agreement_between_methods": {"the_level_lies": {"in the gap's upper half": "HSE06, DD-r²SCAN and HISS", "in the gap's lower half": "r²SCAN"}, "the_lower_barrier_on_the_curves_is": {"the electron's": "HSE06, DD-r²SCAN and HISS", "neither, within 0.05 eV or both too high": "r²SCAN"}, "the_electron's_capture_is": {"inverted": "HSE06, DD-r²SCAN and HISS", "not inverted": "r²SCAN"}, "the_hole's_capture_is": {"inverted": "HSE06, DD-r²SCAN and HISS", "not inverted": "r²SCAN"}, "range_of_λ_among_the_hybrids_as_percent_of_its_mean": 9}, "atoms_in_HSE06": {"orbital_that_takes_the_carrier": "By Löwdin's projections at x = 0.5 and one k-point, which can make like atoms differ, it has 35% on C1 (mostly p), 24% on Zr1 (mostly d) and 17% on O2 (mostly p), and 2% on the half of the atoms that is furthest from the defect.", "bonds_and_near_distances_that_change_most_Å_from_+3_to_+2": ["O2–C1 1.443 → 2.307", "Hf3–O2 2.640 → 2.172", "Zr1–C1 2.554 → 2.245", "Zr3–C1 2.647 → 2.881", "Zr1–H1 2.423 → 2.639", "Zr4–O2 2.335 → 2.145"], "columns": "atom | place at x = 0, in Å from the defect's middle | move to x = 1, in Å | moments at x = 0 and 1, in μB | Bader charges likewise", "nearest_atoms": ["C1 | -0.55 -0.10 -0.37 | 0.23 0.38 0.06 | 0.00 0.44 | 0.45 -0.03", "H1 | -0.16 -0.20 0.64 | -0.04 -0.13 -0.06 | 0.00 0.02 | -0.05 -0.05", "O1 | -1.66 0.80 -0.29 | 0.04 -0.01 -0.01 | 0.00 0.11 | -1.28 -1.28", "O2 | -1.09 -1.40 -0.70 | -0.12 -0.38 -0.18 | 0.00 0.07 | -1.25 -1.35", "O3 | -0.72 1.04 2.29 | 0.03 0.04 0.03 | 0.00 0.01 | -1.37 -1.37", "Hf1 | 0.23 -0.70 -2.36 | -0.09 -0.05 0.08 | 0.00 0.06 | 2.67 2.70", "O4 | -1.42 -1.70 1.77 | 0.02 0.01 -0.04 | 0.00 0.00 | -1.39 -1.39", "Zr1 | -0.12 2.23 0.60 | 0.04 0.09 0.01 | 0.00 0.18 | 2.71 2.62", "Zr2 | 2.64 -0.76 0.50 | -0.02 0.00 0.02 | 0.00 0.00 | 2.72 2.72", "O5 | 1.47 -1.83 -0.86 | -0.02 -0.01 0.02 | 0.00 0.00 | -1.40 -1.39", "Hf2 | 0.18 -0.68 3.02 | 0.01 0.02 -0.01 | 0.00 0.00 | 2.79 2.79", "O6 | 1.82 0.43 2.05 | 0.04 -0.03 0.06 | 0.00 0.01 | -1.39 -1.39", "O7 | 1.26 -2.02 1.73 | -0.01 -0.01 -0.01 | 0.00 0.00 | -1.39 -1.39", "O8 | 3.26 0.96 -0.34 | -0.01 0.01 0.03 | 0.00 0.00 | -1.37 -1.37", "Zr3 | -2.93 -0.78 0.57 | 0.07 -0.05 -0.09 | 0.00 0.01 | 2.73 2.73", "Zr4 | -0.10 -3.11 0.54 | -0.04 0.04 -0.09 | 0.00 0.00 | 2.75 2.74", "Hf3 | -2.48 -3.12 -2.14 | 0.05 0.03 0.03 | 0.00 0.01 | 2.78 2.79", "O9 | -1.88 -3.92 -0.29 | -0.03 -0.14 0.01 | 0.00 0.00 | -1.37 -1.36", "Zr5 | 2.52 4.38 0.47 | 0.02 0.03 0.01 | 0.00 0.00 | 2.75 2.75"]}, "curves_in_HSE06": {"columns": "x | Q in u½Å | the cell's energy in eV above its own minimum, of C_O–H_i(+3) | of C_O–H_i(+2). Brackets mark a point that the curve leaves out, as one charge's electrons are changing their state there or before it, and a dash one that wasn't obtained.", "points": ["-0.39 | -1.58 | 2.674 | –", "-0.31 | -1.27 | 1.451 | –", "-0.22 | -0.90 | 0.615 | –", "-0.18 | -0.73 | 0.369 | (2.478)", "0.00 | 0.00 | 0.000 | (2.001)", "0.25 | 1.02 | 0.347 | 1.555", "0.50 | 2.05 | 0.967 | 0.809", "0.75 | 3.07 | 1.634 | 0.216", "1.00 | 4.10 | 2.356 | 0.000", "1.20 | 4.93 | 3.038 | 0.159", "1.39 | 5.70 | 3.806 | 0.620", "1.58 | 6.47 | (4.791) | 1.427", "1.76 | 7.21 | (6.095) | 2.633"]}, "host_crystal": {"primitive_cell_Å": ["0.0000 5.0511 0.0000", "-0.0077 0.0000 5.0781", "5.2654 0.0000 -0.0080"], "supercell_matrix": [[-2, 1, -1], [1, -2, -1], [-1, -2, 1]], "nearest_image_Å": 12.5, "means_over_directions_in_r²SCAN": {"optical_permittivity": 4.88, "static_permittivity": 23.6, "mean_longitudinal_optical_phonon_meV": 83}, "masses_of_one_band_and_valley_in_HSE06": {"electron": {"density_of_states": 1.8, "harmonic_mean": 1.8}, "hole": {"density_of_states": 2.5, "harmonic_mean": 1.7}}}, "notes_on_the_results": {"notes_with_values_in_HSE06_unless_they_name_another_method": ["In C_O–H_i(+3), C has left its site.", "This C_O–H_i(+2) lies 0.03 eV above the lowest that was found at that charge, which lies on site 2 of O's 4 kinds (2 Hf and 1 Zr at a mean 2.11 Å in the crystal). The level between the two charges' lowest states, which needs a change of site, is at 3.09 eV from the valence band's edge.", "In C_O–H_i(+2), C has left its site.", "C_O–H_i(+2) is never the lowest charge (a negative U), by at least 0.37 eV: +3 and +1 are equal at 2.72 eV from the valence band's edge, though their lowest states and its own aren't all on one kind of site.", "In HSE06, DD-r²SCAN and HISS the carrier changes its orbital on the defect between the minima. The curves keep to one orbital, so barriers beyond that change are less sure."]}, "run_times": ["HSE06 relaxation and search for lower electronic states in our DFT code, 3 runs (145 atoms): 31 to 52 s each on one H100.", "HSE06 in our DFT code: both charges' relaxations, the points of both curves, and the searches for lower electronic states (145 atoms): 210 s on one H100.", "HSE06 relaxation of the perfect supercell, and band edges in the primitive cell, in our DFT code (144 atoms): 24 s on one H200.", "HSE06 electron–phonon couplings with the band edges in our DFT code (145 atoms): 143 s on one H100.", "DD-r²SCAN in our DFT code: both charges' relaxations, the points of both curves, and the searches for lower electronic states (145 atoms): 311 s on one H100.", "DD-r²SCAN relaxation of the perfect supercell, and band edges in the primitive cell, in our DFT code (144 atoms): 24 s on one H200.", "HISS in our DFT code: both charges' relaxations, the points of both curves, and the searches for lower electronic states (145 atoms): 298 s on one H100.", "HISS relaxation of the perfect supercell, and band edges in the primitive cell, in our DFT code (144 atoms): 34 s on one H200.", "r²SCAN in our DFT code: both charges' relaxations, the points of both curves, and the searches for lower electronic states (145 atoms): 1,181 s on 32 vCPUs (Intel Xeon 6975P-C).", "r²SCAN relaxation of the perfect supercell, and band edges in the primitive cell, in our DFT code (144 atoms): 17 s on 32 vCPUs (AMD EPYC)."]}